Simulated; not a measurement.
{"formula": "Hf4MnN2", "space_group": "Cmcm", "property": "magnetocrystalline anisotropy and orbital moments", "method": {"name": "r²SCAN with spin–orbit coupling, in the projected form, by second variation, summed by tetrahedra", "program": "dft", "known_error": "On 20 ferromagnetic metals in our tests, given their measured structures and orders, it had the measured easy direction for 16 and the anisotropy constant within a factor of two for 10, but another order can reverse its sign. r²SCAN has no unique form for spins that can tilt. On 60 random magnets with small cells, in the DFT code but with smearing, older PAW data and coarser k-meshes, the spin–orbit part in its multicollinear form, which we trust less, differed from the projected form's by a median of 21%, and had the other sign for 6. In the projected form, second variation came within 10% of self-consistent runs for 56 of the 58 of those that had both."}, "notes": ["With so heavy an element, second variation can be a third off a self-consistent result.", "The anisotropy is for 0 K, and includes the dipolar energy. We haven't tested the orbital moments against measurements.", "An element's sites are numbered as they come in the structure.", "The remaining notes are on the crystal's structure and ground state.", "r²SCAN can give a metal moments that are too large, or that the real one lacks, and can choose the wrong order."], "values": {"anisotropy_constant_MJ_per_m3": 0.43, "anisotropy_energy_meV_per_magnetic_atom": 0.28, "easy_axis": "a", "hard_axis": "b", "direction_is_clear_of_the_k_point_error": true, "orbital_moments_μB": {"spins along a": {"Hf2": -0.019, "Hf3": -0.014, "Mn": -0.01}, "spins along c": {"Hf2": -0.025, "Hf3": -0.014, "Mn": -0.032}}}, "structure": {"cell": {"a": 3.259, "b": 11.016, "c": 11.483}, "sites": [["Hf", "4a", 0, 0, 0], ["Hf", "4c", 0, 0.4262, 0.25], ["Hf", "8f", 0, 0.268, 0.6119], ["Mn", "4c", 0, 0.1063, 0.25], ["N", "8f", 0, 0.3656, 0.0573]], "relaxed_in": "r²SCAN", "starting_structure": "a calculated one from the Alexandria database"}, "ground_state": {"method": "r²SCAN", "program": "dft", "energy_above_hull_meV_per_atom": 62, "magnetic_order": "antiferromagnetic"}, "notes_on_the_results": {"notes": ["In the calculated order, spins are parallel out to 5.74 Å, and opposed in all of the Mn–Mn pairs at 6.20 Å and in none at 6.52 Å. The real crystal's pattern can be another.", "Spin–orbit coupling is added to the collinear state by second variation. In r²SCAN the spin moments within atomic spheres are Hf2 ±0.12, Hf3 ±0.07, Mn ±2.44 μB.", "The easiest direction is a. Spins along c cost 0.277 meV per magnetic atom more, and along b, the hardest, 1.095. The barrier between the first two is K = 0.43 MJ/m³, to within about 0.12 from the k-points and how they are summed.", "In meV per magnetic atom, the energy along c less that along a is made of +0.160 from spin–orbit coupling in second variation with smearing, +0.089 from removing the smearing and +0.028 from the dipolar fields between the atoms (without a sample's shape). Half the change in each element's spin–orbit energy is Hf +0.199, Mn −0.062, N −0.003. That splits what two elements cause together equally between them, and would add up to the first part if second order were exact. The shares leave out what removing the smearing adds, so they are at best a rough guide to which element causes the anisotropy.", "Orbital moments are means over a site's atoms, projected on orthogonalised (Löwdin) atomic orbitals, in second variation, and positive where parallel to the atom's spin.", "The dipolar part is summed over the spin density of the run without spin–orbit coupling. It leaves out each atom's field on itself, taking an atom to be all the points that lie nearest to it. With touching spheres as the atoms, it would be +0.025 meV per magnetic atom, in place of +0.028.", "In its projected form, r²SCAN sees the spin density only along the direction that is being tested, so a tilt of the spins away from that direction has no exchange field.", "The finest k-mesh has 5,184 points. The directions' energies are summed on it by tetrahedra, which have no smearing but converge more slowly with the k-mesh. The density, the spin and orbital moments and the elements' shares have a Gaussian smearing of 0.1 eV. The PAW data and the cutoff, of 561 eV, are the defaults of the DFT code."]}, "run_times": {"this_property": ["r²SCAN single point (14 atoms, 192 k-points, spin-polarised): 1.9 min on 8 vCPUs (Intel Xeon).", "NumPy and SciPy, dipolar sum over the spin density: 21 s on 8 vCPUs (Intel Xeon).", "r²SCAN single point with force-theorem magnetic anisotropy, continued from the converged state, 3 runs (14 atoms, 192 k-points, spin-polarised): from 3.1 min to 36 min (5,184-point k-mesh for the non-self-consistent bands) on 8 vCPUs (Intel Xeon), summing to 52 min.", "Together these used 7.3 vCPU-hours."]}}